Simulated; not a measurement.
{"formula": "Pt2MnAl", "space_group": "P4/mmm", "property": "electric field gradients and quadrupole couplings", "method": {"name": "r²SCAN", "program": "dft", "known_error": "These runs use the DFT code's usual PAW data, as the ground state did."}, "notes": ["The gradients are for atoms at rest. Vzz is the tensor's principal value of largest size. A coupling is the size of eQVzz/h, for the isotope's tabulated quadrupole moment Q (Stone, IAEA, INDC(NDS)-0833, 2021).", "Spin–orbit coupling is left out, which can move the gradients at and beside Pt. In our tests it moved some heavy elements' by next to nothing, and Bi's in Bi₂Se₃ by over half.", "We haven't compared a gradient at Pt with measurement, so the known error doesn't cover it.", "The gradients are those of the magnetic state, whose order, uneven filling of the orbitals or slight distortion can give a site a gradient or an asymmetry that the structure's symmetry forbids. Where it makes a site's atoms differ, the largest is given. An NQR line leaves out the hyperfine field of that order, which would split it.", "The remaining notes are on the crystal's structure and ground state.", "r²SCAN can give a metal moments that are too large, or that the real one lacks, and can choose the wrong order."], "caution": "Some of these results are doubtful; see the notes after them.", "structure": {"cell": {"a": 2.845, "c": 7.172}, "sites": [["Pt", "2g", 0, 0, 0.2649], ["Mn", "1c", 0.5, 0.5, 0], ["Al", "1d", 0.5, 0.5, 0.5]], "relaxed_in": "r²SCAN", "starting_structure": "a calculated one from the Alexandria database"}, "values": {"sites": {"Pt": {"Vzz_1e21_V_per_m2": 9.29, "asymmetry": 0.0, "Vzz_axis": "along c"}, "Mn": {"Vzz_1e21_V_per_m2": -1.55, "asymmetry": 0.0, "isotope": "55Mn", "quadrupole_coupling_size_MHz": 12.4, "highest_NQR_line_MHz": 3.71}, "Al": {"Vzz_1e21_V_per_m2": -0.8, "asymmetry": 0.0, "isotope": "27Al", "quadrupole_coupling_size_MHz": 2.82, "highest_NQR_line_MHz": 0.847}}}, "ground_state": {"method": "r²SCAN", "program": "dft", "energy_above_hull_meV_per_atom": 4, "magnetic_order": "antiferromagnetic"}, "notes_on_the_results": {"notes": ["By Löwdin's projections in the DFT code, Pt's d orbitals hold 9.09 electrons, and dxy + dx²−y² − (dxz + dyz)/2 − dz² is −0.07, with z along the axis of Vzz. These counts move charge from anions to cations, so they compare only between sites with like neighbours, and to about 0.03 electron. A positive imbalance makes Vzz more positive, but uneven p orbitals, which aren't counted, often outweigh it.", "The gradient at Pt is what is left of large parts that cancel.", "At Mn and Al, a coarser mesh of k-points may change the gradient by up to a quarter, or by 0.04 × 10²¹ V/m² where it is small."]}, "run_times": {"this_property": ["r²SCAN single point with electric field gradients (8 atoms, 3,200 k-points, spin-polarised): 28 s on 16 vCPUs (Intel Xeon).", "r²SCAN single point with electric field gradients on a coarser k-mesh as a check (8 atoms, 1,728 k-points, spin-polarised): 2.5 min on 4 vCPUs (Intel Xeon).", "r²SCAN single point (8 atoms, 800 k-points, spin-polarised): 35 s on 4 vCPUs (AMD EPYC).", "Together these used 20 vCPU-minutes."]}}